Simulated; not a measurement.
{"series": "A film of polar (Pca2₁) HfO₂, at the polar bulk's lattice, between Rh(111) electrodes", "what_changes": "the film's orientation", "about": "These values are gathered from the members' own records, and the series may have further members that aren't given here. A pair of members is compared in the methods that have both. The methods disagree on it if two put it in opposite orders, each by more than any stated margin, and it's otherwise too close to tell if one is within that margin. Signs are counted likewise. A percentage is null where the mean size is within the margin. Agreement between methods doesn't show that they're right.", "quantities": [{"quantity": "the electron barrier at the top electrode, with the polarisation pointing towards it, with HSE06's band edges, in eV", "methods_and_checks": ["Each is a shorted, periodic stack at 0 K, relaxed in r²SCAN+rVV10 in VASP from one domain, with interfaces that the learned potential PET-MAD proposed. The other methods are single points on that structure. The electrodes are strained onto the film, by amounts and in cells that can differ between members. An alloy is one ordered arrangement. A stack with an electrode of pure Fe, Co or Ni has collinear spin, and any other has no spin, even if it's magnetic. A barrier is the distance from the Fermi level to the film's band edge, extrapolated to its outermost cations along the straight line of the electrostatic potential at its middle's atoms, whose slope is the field. In a polar (001) fluorite that line is fitted with a tail from each face, which falls to 31% a plane, so its field is the one that the middle would have without the faces' distortions. The values with HSE06's edges are r²SCAN+rVV10's, moved by HSE06's shift of the edge in the film's bulk, so for one bulk their changes are r²SCAN+rVV10's own. These ideal interfaces miss our marks against measured ones, which are rough, oxidised and full of defects. Our 52 barriers with HSE06's edges are a mean of 0.6 eV (28%) off, counting three that we couldn't calculate as wholly wrong, and their changes between electrodes 0.47 eV (94%), with 71% of signs right. In GaN the Fermi level always came out too near the valence band, by up to 1.2 eV. In our own tests, HSE06 in the whole stack differed from its edges alone by a mean of 0.15 eV, and by up to 0.7 (25%). An electrode twice as thick moved two stacks' barriers by up to 0.07 eV (3%), and Quantum ESPRESSO matched VASP's PBEsol barriers to a mean of 0.01 eV (under 1%). Faces of nearly the same energy can have very different barriers, and the search can miss a lower one. Between HfO₂, Hf₀.₅Zr₀.₅O₂ and ZrO₂ on one electrode, beyond the usual shift between those films, 30% of the barriers differed by over 0.25 eV (14% of their mean), and the worst by 2.5 eV, which can reverse the change on switching. So such a difference may come from the face that was found, and not from the film or electrode."], "members": [{"member": "(001), 8 cation planes thick", "note": "Its cell has 79 Å², with an electrode strained by up to 6%.", "HSE06's edges on r²SCAN+rVV10's line-up": 3.57}, {"member": "(111), 6 cation planes thick", "note": "Its cell has 45 Å², with an electrode strained by up to 3%.", "HSE06's edges on r²SCAN+rVV10's line-up": 2.86}]}, {"quantity": "the electron barrier at the top electrode, with the polarisation pointing towards it, in eV", "methods_and_checks": ["Each is a shorted, periodic stack at 0 K, relaxed in r²SCAN+rVV10 in VASP from one domain, with interfaces that the learned potential PET-MAD proposed. The other methods are single points on that structure. The electrodes are strained onto the film, by amounts and in cells that can differ between members. An alloy is one ordered arrangement. A stack with an electrode of pure Fe, Co or Ni has collinear spin, and any other has no spin, even if it's magnetic. A barrier is the distance from the Fermi level to the film's band edge, extrapolated to its outermost cations along the straight line of the electrostatic potential at its middle's atoms, whose slope is the field. In a polar (001) fluorite that line is fitted with a tail from each face, which falls to 31% a plane, so its field is the one that the middle would have without the faces' distortions. These ideal interfaces miss our marks against measured ones, which are rough, oxidised and full of defects. Our 52 barriers with HSE06's edges are a mean of 0.6 eV (28%) off, counting three that we couldn't calculate as wholly wrong, and their changes between electrodes 0.47 eV (94%), with 71% of signs right. In GaN the Fermi level always came out too near the valence band, by up to 1.2 eV. In our own tests, HSE06 in the whole stack differed from its edges alone by a mean of 0.15 eV, and by up to 0.7 (25%). An electrode twice as thick moved two stacks' barriers by up to 0.07 eV (3%), and Quantum ESPRESSO matched VASP's PBEsol barriers to a mean of 0.01 eV (under 1%). Faces of nearly the same energy can have very different barriers, and the search can miss a lower one. Between HfO₂, Hf₀.₅Zr₀.₅O₂ and ZrO₂ on one electrode, beyond the usual shift between those films, 30% of the barriers differed by over 0.25 eV (14% of their mean), and the worst by 2.5 eV, which can reverse the change on switching. So such a difference may come from the face that was found, and not from the film or electrode."], "members": [{"member": "(001), 8 cation planes thick", "note": "Its cell has 79 Å², with an electrode strained by up to 6%.", "r²SCAN+rVV10": 3.15, "PBEsol": 2.81, "LDA": 2.72, "RPBE": 2.94, "TASK": 3.74}, {"member": "(111), 6 cation planes thick", "note": "Its cell has 45 Å², with an electrode strained by up to 3%.", "r²SCAN+rVV10": 2.44, "PBEsol": 2.16, "LDA": 2.06, "RPBE": 2.27, "TASK": 2.99}], "agreement": {"margin": 0.05, "all methods": {"on_each_member's_sign": {"agree": 2, "disagree": 0}, "on_each_pair's_order": {"agree": 1, "disagree": 0}}, "PBEsol against r²SCAN+rVV10": {"on_each_member's_sign": {"agree": 2, "disagree": 0}, "on_each_pair's_order": {"agree": 1, "disagree": 0}, "mean_difference": -0.31, "mean_absolute_difference_as_percent_of_the_mean_size": 11.1, "mean_absolute_difference_in_changes_between_members_as_percent_of_their_mean_size": 8.5}, "LDA against r²SCAN+rVV10": {"on_each_member's_sign": {"agree": 2, "disagree": 0}, "on_each_pair's_order": {"agree": 1, "disagree": 0}, "mean_difference": -0.405, "mean_absolute_difference_as_percent_of_the_mean_size": 14.5, "mean_absolute_difference_in_changes_between_members_as_percent_of_their_mean_size": 7.0}, "RPBE against r²SCAN+rVV10": {"on_each_member's_sign": {"agree": 2, "disagree": 0}, "on_each_pair's_order": {"agree": 1, "disagree": 0}, "mean_difference": -0.19, "mean_absolute_difference_as_percent_of_the_mean_size": 6.8, "mean_absolute_difference_in_changes_between_members_as_percent_of_their_mean_size": 5.6}, "TASK against r²SCAN+rVV10": {"on_each_member's_sign": {"agree": 2, "disagree": 0}, "on_each_pair's_order": {"agree": 1, "disagree": 0}, "mean_difference": 0.57, "mean_absolute_difference_as_percent_of_the_mean_size": 20.4, "mean_absolute_difference_in_changes_between_members_as_percent_of_their_mean_size": 5.6}}}, {"quantity": "the electron barrier at the top electrode, with the polarisation pointing away from it, with HSE06's band edges, in eV", "methods_and_checks": ["Each is a shorted, periodic stack at 0 K, relaxed in r²SCAN+rVV10 in VASP from one domain, with interfaces that the learned potential PET-MAD proposed. The other methods are single points on that structure. The electrodes are strained onto the film, by amounts and in cells that can differ between members. An alloy is one ordered arrangement. A stack with an electrode of pure Fe, Co or Ni has collinear spin, and any other has no spin, even if it's magnetic. A barrier is the distance from the Fermi level to the film's band edge, extrapolated to its outermost cations along the straight line of the electrostatic potential at its middle's atoms, whose slope is the field. In a polar (001) fluorite that line is fitted with a tail from each face, which falls to 31% a plane, so its field is the one that the middle would have without the faces' distortions. The values with HSE06's edges are r²SCAN+rVV10's, moved by HSE06's shift of the edge in the film's bulk, so for one bulk their changes are r²SCAN+rVV10's own. These ideal interfaces miss our marks against measured ones, which are rough, oxidised and full of defects. Our 52 barriers with HSE06's edges are a mean of 0.6 eV (28%) off, counting three that we couldn't calculate as wholly wrong, and their changes between electrodes 0.47 eV (94%), with 71% of signs right. In GaN the Fermi level always came out too near the valence band, by up to 1.2 eV. In our own tests, HSE06 in the whole stack differed from its edges alone by a mean of 0.15 eV, and by up to 0.7 (25%). An electrode twice as thick moved two stacks' barriers by up to 0.07 eV (3%), and Quantum ESPRESSO matched VASP's PBEsol barriers to a mean of 0.01 eV (under 1%). Faces of nearly the same energy can have very different barriers, and the search can miss a lower one. Between HfO₂, Hf₀.₅Zr₀.₅O₂ and ZrO₂ on one electrode, beyond the usual shift between those films, 30% of the barriers differed by over 0.25 eV (14% of their mean), and the worst by 2.5 eV, which can reverse the change on switching. So such a difference may come from the face that was found, and not from the film or electrode."], "members": [{"member": "(001), 8 cation planes thick", "note": "Its cell has 79 Å², with an electrode strained by up to 6%.", "HSE06's edges on r²SCAN+rVV10's line-up": 2.87}, {"member": "(111), 6 cation planes thick", "note": "Its cell has 45 Å², with an electrode strained by up to 3%.", "HSE06's edges on r²SCAN+rVV10's line-up": 2.76}]}, {"quantity": "the electron barrier at the top electrode, with the polarisation pointing away from it, in eV", "methods_and_checks": ["Each is a shorted, periodic stack at 0 K, relaxed in r²SCAN+rVV10 in VASP from one domain, with interfaces that the learned potential PET-MAD proposed. The other methods are single points on that structure. The electrodes are strained onto the film, by amounts and in cells that can differ between members. An alloy is one ordered arrangement. A stack with an electrode of pure Fe, Co or Ni has collinear spin, and any other has no spin, even if it's magnetic. A barrier is the distance from the Fermi level to the film's band edge, extrapolated to its outermost cations along the straight line of the electrostatic potential at its middle's atoms, whose slope is the field. In a polar (001) fluorite that line is fitted with a tail from each face, which falls to 31% a plane, so its field is the one that the middle would have without the faces' distortions. These ideal interfaces miss our marks against measured ones, which are rough, oxidised and full of defects. Our 52 barriers with HSE06's edges are a mean of 0.6 eV (28%) off, counting three that we couldn't calculate as wholly wrong, and their changes between electrodes 0.47 eV (94%), with 71% of signs right. In GaN the Fermi level always came out too near the valence band, by up to 1.2 eV. In our own tests, HSE06 in the whole stack differed from its edges alone by a mean of 0.15 eV, and by up to 0.7 (25%). An electrode twice as thick moved two stacks' barriers by up to 0.07 eV (3%), and Quantum ESPRESSO matched VASP's PBEsol barriers to a mean of 0.01 eV (under 1%). Faces of nearly the same energy can have very different barriers, and the search can miss a lower one. Between HfO₂, Hf₀.₅Zr₀.₅O₂ and ZrO₂ on one electrode, beyond the usual shift between those films, 30% of the barriers differed by over 0.25 eV (14% of their mean), and the worst by 2.5 eV, which can reverse the change on switching. So such a difference may come from the face that was found, and not from the film or electrode."], "members": [{"member": "(001), 8 cation planes thick", "note": "Its cell has 79 Å², with an electrode strained by up to 6%.", "r²SCAN+rVV10": 2.44, "PBEsol": 2.13, "LDA": 2.06, "RPBE": 2.26, "TASK": 2.96}, {"member": "(111), 6 cation planes thick", "note": "Its cell has 45 Å², with an electrode strained by up to 3%.", "r²SCAN+rVV10": 2.34, "PBEsol": 2.05, "LDA": 1.98, "RPBE": 2.18, "TASK": 2.88}], "agreement": {"margin": 0.05, "all methods": {"on_each_member's_sign": {"agree": 2, "disagree": 0}, "on_each_pair's_order": {"agree": 1, "disagree": 0}}, "PBEsol against r²SCAN+rVV10": {"on_each_member's_sign": {"agree": 2, "disagree": 0}, "on_each_pair's_order": {"agree": 1, "disagree": 0}, "mean_difference": -0.3, "mean_absolute_difference_as_percent_of_the_mean_size": 12.6, "mean_absolute_difference_in_changes_between_members_as_percent_of_their_mean_size": 20.0}, "LDA against r²SCAN+rVV10": {"on_each_member's_sign": {"agree": 2, "disagree": 0}, "on_each_pair's_order": {"agree": 1, "disagree": 0}, "mean_difference": -0.37, "mean_absolute_difference_as_percent_of_the_mean_size": 15.5, "mean_absolute_difference_in_changes_between_members_as_percent_of_their_mean_size": 20.0}, "RPBE against r²SCAN+rVV10": {"on_each_member's_sign": {"agree": 2, "disagree": 0}, "on_each_pair's_order": {"agree": 1, "disagree": 0}, "mean_difference": -0.17, "mean_absolute_difference_as_percent_of_the_mean_size": 7.1, "mean_absolute_difference_in_changes_between_members_as_percent_of_their_mean_size": 20.0}, "TASK against r²SCAN+rVV10": {"on_each_member's_sign": {"agree": 2, "disagree": 0}, "on_each_pair's_order": {"agree": 1, "disagree": 0}, "mean_difference": 0.53, "mean_absolute_difference_as_percent_of_the_mean_size": 22.2, "mean_absolute_difference_in_changes_between_members_as_percent_of_their_mean_size": 20.0}}}, {"quantity": "the upward polarisation in the film's middle, as a share of the bulk's at the same strain, after relaxing from the upward state", "methods_and_checks": ["Each is a shorted, periodic stack at 0 K, relaxed in r²SCAN+rVV10 in VASP from one domain, with interfaces that the learned potential PET-MAD proposed. The other methods are single points on that structure. The electrodes are strained onto the film, by amounts and in cells that can differ between members. An alloy is one ordered arrangement. A stack with an electrode of pure Fe, Co or Ni has collinear spin, and any other has no spin, even if it's magnetic. The barriers' changes on switching also miss our mark. Eight are a mean of 0.7 eV (130%) from measured ones, which is worse than guessing no change. SrRuO₃'s screening length on BaTiO₃ is 2.1 and 3.4 times two measured ones. An electrode twice as thick moved two stacks' changes by 0.05 eV (14 and 10%). Faces of nearly the same energy can have very different barriers, and the search can miss a lower one. Between HfO₂, Hf₀.₅Zr₀.₅O₂ and ZrO₂ on one electrode, beyond the usual shift between those films, 30% of the barriers differed by over 0.25 eV (14% of their mean), and the worst by 2.5 eV, which can reverse the change on switching. So such a difference may come from the face that was found, and not from the film or electrode."], "members": [{"member": "(001), 8 cation planes thick", "note": "Its cell has 79 Å², with an electrode strained by up to 6%.", "r²SCAN+rVV10": 1.1}, {"member": "(111), 6 cation planes thick", "note": "Its cell has 45 Å², with an electrode strained by up to 3%.", "r²SCAN+rVV10": 1.04}]}, {"quantity": "the top electrode's electron barrier with the polarisation pointing away from it, less that with it pointing towards it, in eV", "methods_and_checks": ["Each is a shorted, periodic stack at 0 K, relaxed in r²SCAN+rVV10 in VASP from one domain, with interfaces that the learned potential PET-MAD proposed. The other methods are single points on that structure. The electrodes are strained onto the film, by amounts and in cells that can differ between members. An alloy is one ordered arrangement. A stack with an electrode of pure Fe, Co or Ni has collinear spin, and any other has no spin, even if it's magnetic. A barrier is the distance from the Fermi level to the film's band edge, extrapolated to its outermost cations along the straight line of the electrostatic potential at its middle's atoms, whose slope is the field. In a polar (001) fluorite that line is fitted with a tail from each face, which falls to 31% a plane, so its field is the one that the middle would have without the faces' distortions. A cubic electrode on a perovskite starts from one registry in both polarities, and otherwise each polarity has its own lowest interfaces. A change in their bonding can outweigh the imperfect screening, and reverse the sign. The barriers' changes on switching also miss our mark. Eight are a mean of 0.7 eV (130%) from measured ones, which is worse than guessing no change. SrRuO₃'s screening length on BaTiO₃ is 2.1 and 3.4 times two measured ones. An electrode twice as thick moved two stacks' changes by 0.05 eV (14 and 10%). Faces of nearly the same energy can have very different barriers, and the search can miss a lower one. Between HfO₂, Hf₀.₅Zr₀.₅O₂ and ZrO₂ on one electrode, beyond the usual shift between those films, 30% of the barriers differed by over 0.25 eV (14% of their mean), and the worst by 2.5 eV, which can reverse the change on switching. So such a difference may come from the face that was found, and not from the film or electrode."], "members": [{"member": "(001), 8 cation planes thick", "note": "Its cell has 79 Å², with an electrode strained by up to 6%.", "r²SCAN+rVV10": -0.7, "PBEsol": -0.67, "LDA": -0.66, "RPBE": -0.68, "TASK": -0.77}, {"member": "(111), 6 cation planes thick", "note": "Its cell has 45 Å², with an electrode strained by up to 3%.", "r²SCAN+rVV10": -0.1, "PBEsol": -0.11, "LDA": -0.08, "RPBE": -0.09, "TASK": -0.1}], "agreement": {"margin": 0.05, "all methods": {"on_each_member's_sign": {"agree": 2, "disagree": 0}, "on_each_pair's_order": {"agree": 1, "disagree": 0}}, "PBEsol against r²SCAN+rVV10": {"on_each_member's_sign": {"agree": 2, "disagree": 0}, "on_each_pair's_order": {"agree": 1, "disagree": 0}, "mean_difference": 0.01, "mean_absolute_difference_as_percent_of_the_mean_size": 5.0, "mean_absolute_difference_in_changes_between_members_as_percent_of_their_mean_size": 6.7}, "LDA against r²SCAN+rVV10": {"on_each_member's_sign": {"agree": 2, "disagree": 0}, "on_each_pair's_order": {"agree": 1, "disagree": 0}, "mean_difference": 0.03, "mean_absolute_difference_as_percent_of_the_mean_size": 7.5, "mean_absolute_difference_in_changes_between_members_as_percent_of_their_mean_size": 3.3}, "RPBE against r²SCAN+rVV10": {"on_each_member's_sign": {"agree": 2, "disagree": 0}, "on_each_pair's_order": {"agree": 1, "disagree": 0}, "mean_difference": 0.015, "mean_absolute_difference_as_percent_of_the_mean_size": 3.7, "mean_absolute_difference_in_changes_between_members_as_percent_of_their_mean_size": 1.7}, "TASK against r²SCAN+rVV10": {"on_each_member's_sign": {"agree": 2, "disagree": 0}, "on_each_pair's_order": {"agree": 1, "disagree": 0}, "mean_difference": -0.035, "mean_absolute_difference_as_percent_of_the_mean_size": 8.8, "mean_absolute_difference_in_changes_between_members_as_percent_of_their_mean_size": 11.7}}}, {"quantity": "the top electrode's effective screening length, in Å", "methods_and_checks": ["Each is a shorted, periodic stack at 0 K, relaxed in r²SCAN+rVV10 in VASP from one domain, with interfaces that the learned potential PET-MAD proposed. The other methods are single points on that structure. The electrodes are strained onto the film, by amounts and in cells that can differ between members. An alloy is one ordered arrangement. A stack with an electrode of pure Fe, Co or Ni has collinear spin, and any other has no spin, even if it's magnetic. A barrier is the distance from the Fermi level to the film's band edge, extrapolated to its outermost cations along the straight line of the electrostatic potential at its middle's atoms, whose slope is the field. In a polar (001) fluorite that line is fitted with a tail from each face, which falls to 31% a plane, so its field is the one that the middle would have without the faces' distortions. The effective screening length is ε₀ times the barrier's change on switching, over the displacement field's. A cubic electrode on a perovskite starts from one registry in both polarities, and otherwise each polarity has its own lowest interfaces. A change in their bonding can outweigh the imperfect screening, and reverse the sign. The barriers' changes on switching also miss our mark. Eight are a mean of 0.7 eV (130%) from measured ones, which is worse than guessing no change. SrRuO₃'s screening length on BaTiO₃ is 2.1 and 3.4 times two measured ones. An electrode twice as thick moved two stacks' changes by 0.05 eV (14 and 10%). Faces of nearly the same energy can have very different barriers, and the search can miss a lower one. Between HfO₂, Hf₀.₅Zr₀.₅O₂ and ZrO₂ on one electrode, beyond the usual shift between those films, 30% of the barriers differed by over 0.25 eV (14% of their mean), and the worst by 2.5 eV, which can reverse the change on switching. So such a difference may come from the face that was found, and not from the film or electrode."], "members": [{"member": "(001), 8 cation planes thick", "note": "Its cell has 79 Å², with an electrode strained by up to 6%.", "r²SCAN+rVV10": -0.05}, {"member": "(111), 6 cation planes thick", "note": "Its cell has 45 Å², with an electrode strained by up to 3%.", "r²SCAN+rVV10": -0.013}]}, {"quantity": "the field along the polarisation, in MV/cm", "methods_and_checks": ["Each is a shorted, periodic stack at 0 K, relaxed in r²SCAN+rVV10 in VASP from one domain, with interfaces that the learned potential PET-MAD proposed. The other methods are single points on that structure. The electrodes are strained onto the film, by amounts and in cells that can differ between members. An alloy is one ordered arrangement. A stack with an electrode of pure Fe, Co or Ni has collinear spin, and any other has no spin, even if it's magnetic. A barrier is the distance from the Fermi level to the film's band edge, extrapolated to its outermost cations along the straight line of the electrostatic potential at its middle's atoms, whose slope is the field. In a polar (001) fluorite that line is fitted with a tail from each face, which falls to 31% a plane, so its field is the one that the middle would have without the faces' distortions. A cubic electrode on a perovskite starts from one registry in both polarities, and otherwise each polarity has its own lowest interfaces. A change in their bonding can outweigh the imperfect screening, and reverse the sign. The barriers' changes on switching also miss our mark. Eight are a mean of 0.7 eV (130%) from measured ones, which is worse than guessing no change. SrRuO₃'s screening length on BaTiO₃ is 2.1 and 3.4 times two measured ones. An electrode twice as thick moved two stacks' changes by 0.05 eV (14 and 10%). Faces of nearly the same energy can have very different barriers, and the search can miss a lower one. Between HfO₂, Hf₀.₅Zr₀.₅O₂ and ZrO₂ on one electrode, beyond the usual shift between those films, 30% of the barriers differed by over 0.25 eV (14% of their mean), and the worst by 2.5 eV, which can reverse the change on switching. So such a difference may come from the face that was found, and not from the film or electrode."], "members": [{"member": "(001), 8 cation planes thick", "note": "Its cell has 79 Å², with an electrode strained by up to 6%.", "r²SCAN+rVV10": 4.04, "PBEsol": 3.87, "LDA": 3.81, "RPBE": 3.93, "TASK": 4.42}, {"member": "(111), 6 cation planes thick", "note": "Its cell has 45 Å², with an electrode strained by up to 3%.", "r²SCAN+rVV10": 0.68, "PBEsol": 0.75, "LDA": 0.56, "RPBE": 0.59, "TASK": 0.71}], "agreement": {"margin": 0.3, "all methods": {"on_each_member's_sign": {"agree": 2, "disagree": 0}, "on_each_pair's_order": {"agree": 1, "disagree": 0}}, "PBEsol against r²SCAN+rVV10": {"on_each_member's_sign": {"agree": 2, "disagree": 0}, "on_each_pair's_order": {"agree": 1, "disagree": 0}, "mean_difference": -0.05, "mean_absolute_difference_as_percent_of_the_mean_size": 5.1, "mean_absolute_difference_in_changes_between_members_as_percent_of_their_mean_size": 7.1}, "LDA against r²SCAN+rVV10": {"on_each_member's_sign": {"agree": 2, "disagree": 0}, "on_each_pair's_order": {"agree": 1, "disagree": 0}, "mean_difference": -0.175, "mean_absolute_difference_as_percent_of_the_mean_size": 7.4, "mean_absolute_difference_in_changes_between_members_as_percent_of_their_mean_size": 3.3}, "RPBE against r²SCAN+rVV10": {"on_each_member's_sign": {"agree": 2, "disagree": 0}, "on_each_pair's_order": {"agree": 1, "disagree": 0}, "mean_difference": -0.1, "mean_absolute_difference_as_percent_of_the_mean_size": 4.2, "mean_absolute_difference_in_changes_between_members_as_percent_of_their_mean_size": 0.6}, "TASK against r²SCAN+rVV10": {"on_each_member's_sign": {"agree": 2, "disagree": 0}, "on_each_pair's_order": {"agree": 1, "disagree": 0}, "mean_difference": 0.205, "mean_absolute_difference_as_percent_of_the_mean_size": 8.7, "mean_absolute_difference_in_changes_between_members_as_percent_of_their_mean_size": 10.4}}}]}